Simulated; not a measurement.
{"formula": "BaCaGa4O8", "space_group": "Imm2", "property": "surface energy and band edges", "of": {"face": "(0 1 1)", "terminations": ["Ba, with CaO2 at 0.34 Å beneath it as cut", "2 O, with 2 Ga at 0.11 Å beneath it as cut"]}, "method": {"name": "r²SCAN on a slab", "program": "dft"}, "notes": ["The cut breaks 11.5 Ba–O (2.91 to 3.31 Å), 4.6 Ca–O (2.44 Å) and 4.6 Ga–O (1.85 Å) bonds per nm², for the two new faces together.", "The slab's two sides differ, so its energy and stress are their means, and any pair of numbers is in the order of the terminations.", "The slab is bare and stoichiometric. A learned potential (PET-OMat) chose its cut.", "The remaining notes are on the crystal's structure and ground state.", "The gap in r²SCAN is typically 20 to 30% too narrow, by our tests."], "caution": "Some of these results are doubtful; see the notes after them.", "values": {"mean_surface_energy_J_per_m2": null, "ionisation_energy_eV": null, "electron_affinity_eV": null}, "structure": {"cell": {"a": 8.235, "b": 9.185, "c": 5.159}, "sites": [["Ba", "2a", 0, 0, 0], ["Ca", "2b", 0, 0.5, 0.4207], ["Ga", "8e", 0.2084, 0.3325, 0.9495], ["O", "4c", 0.1925, 0, 0.5633], ["O", "4d", 0, 0.3262, 0.0786], ["O", "8e", 0.2047, 0.3345, 0.5918]], "relaxed_in": "r²SCAN", "starting_structure": "a measured one from the Crystallography Open Database", "slab": {"atoms": 70, "thickness_A": 22.5, "surface_cell": {"a": 6.69, "b": 6.69, "gamma": 104.0}}}, "ground_state": {"method": "r²SCAN", "program": "dft", "energy_above_hull_meV_per_atom": 0, "magnetic_order": "none"}, "notes_on_the_results": {"notes": ["As cut, the slab has an electric field inside, from a polar cut or from charge that passes between its sides, and it wasn't relaxed. Another termination of this face needn't have one. Such a field tilts a slab's levels, and makes its energy depend on its thickness. So its figures are unreliable, and none is given as a value."], "on_the_method": {"known_error": "None applies, since it gives no value."}}, "run_times": {"this_property": ["The learned potential PET-OMat, first guess at the structure, which DFT may not use (14 atoms): 10 s on 4 vCPUs (AMD EPYC).", "The learned potential PET-OMat, screening and relaxations of candidate slabs, 4 runs (at most 128 atoms): from 86 s (1 face) to 7.4 min (12 faces) on 16 vCPUs, summing to 12 min.", "r²SCAN single point, 13 runs (cell with vacuum): from 13 s (28 atoms, 12 k-points) to 59 s (84 atoms, 8 k-points) on 16 vCPUs (AMD EPYC), summing to 6.9 min.", "r²SCAN single point, 9 runs: from 15 s (14 atoms, 54 k-points) to 48 s (56 atoms, 3 k-points, cell with vacuum) on 4 vCPUs (AMD EPYC), summing to 4.3 min.", "r²SCAN relaxation in a fixed cell, 8 runs (cell with vacuum): from 24 s (28 atoms, 12 k-points, 6 steps) to 76 s (84 atoms, 8 k-points, 6 steps) on 16 vCPUs (AMD EPYC), summing to 6.1 min.", "r²SCAN single point with band energies, 4 runs (cell with vacuum): from 57 s (42 atoms, 12 k-points, bands at 29 k-points) to 1.8 min (84 atoms, 8 k-points, bands at 18 k-points) on 16 vCPUs (AMD EPYC), summing to 5.8 min.", "r²SCAN single point with band energies, 2 runs (14 atoms, bands at 1 k-point): 11 s (32 k-points) and 13 s (45 k-points) on 4 vCPUs (AMD EPYC).", "HSE06 single point with band energies (14 atoms, 32 k-points, bands at 1 k-point): 25 s on 16 vCPUs (Intel Xeon).", "HSE06 single point, 4 runs (cell with vacuum): from 4.9 min (28 atoms, 6 k-points) to 15 min (56 atoms, 3 k-points) on 16 vCPUs (AMD EPYC), summing to 40 min.", "Together these used 19 vCPU-hours.", "These runs were for 6 cuts of its faces together."]}}